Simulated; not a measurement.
{"formula": "Co2ZnSn", "space_group": "P4/mmm", "property": "magnetic ground state among collinear orders", "method": {"name": "r²SCAN", "program": "dft", "known_error": "On metals of V to Ni other than oxides and halides in our tests, it told rightly whether a magnet has a net moment or is an antiferromagnet in 82 of 96, made strong magnets' net moments 14% too large on average, and gave moments to 13 of 22 that have no magnetic order. Its competing phases and elements may have used any of our builds. Put on one zero, their energies agreed within 0.13 meV per atom in nine of ten, but about one magnetic run in fifty ended in another state."}, "notes": ["The moments are spins alone, and a site's is that within a sphere whose radius is about 0.4 of its atom's shortest bond.", "The values with spin–orbit coupling rest on a further run, with no atom moved and the spins started along c. All the others leave it out.", "r²SCAN puts the magnetic metals Cr, Fe and Co too low in energy beside many of their compounds, so one that has been made can seem unstable, most of all where that element is among its competing phases. r²SCAN puts grey tin, the reference for Sn, about 0.1 eV per atom too far below white tin, the metal (against the real difference in Mehl et al., arXiv:2010.07168). So a metal's formation energy can be about 0.1 eV too high for each Sn atom, as our fit to measured intermetallics also finds, with a wide scatter. That changes its energy above the hull only where elemental Sn is a competing phase.", "Plain r²SCAN's moments in the antiferromagnetic metals that we tested were about right where the measured ones are large, but 1 to 2 μB too high where those are about 2 μB or less. Plain r²SCAN also gives moments, small or large, to many metals that have no magnetic order."], "caution": "Some of these results are doubtful; see the notes after them.", "values": {"magnetic_order": "antiferromagnetic", "kind_of_order_is_decided_in_this_method": true, "net_moment_μB_per_formula_unit": 0.0, "site_moments_μB": {"Co": [1.1, -1.1]}, "with_spin_orbit": {"sizes_of_spin_moments_μB": {"Co": 1.1}}, "without_it_on_the_same_k_points": {"sizes_of_spin_moments_μB": {"Co": 1.1}}, "list_of_orders": [{"order": "the ground state's order (spins opposed in all of the Co–Co pairs at 2.94 Å, none at 3.07 Å and none at 4.16 Å)", "energy_meV_per_magnetic_atom": -40}, {"order": "spins opposed in half of the Co–Co pairs at 2.94 Å, none at 3.07 Å and all at 4.16 Å", "energy_meV_per_magnetic_atom": -35}, {"order": "spins opposed in half of the Co–Co pairs at 2.94 Å, none at 3.07 Å and half at 4.16 Å", "energy_meV_per_magnetic_atom": -16.6}, {"order": "spins opposed in half of the Co–Co pairs at 2.94 Å, all at 3.07 Å and all at 4.16 Å", "energy_meV_per_magnetic_atom": -3.2}, {"order": "parallel spins (0.8 μB on Co)", "energy_meV_per_magnetic_atom": 0}]}, "structure": {"cell": {"a": 4.131, "c": 3.156}, "sites": [["Co", "2e", 0, 0.5, 0.5], ["Zn", "1a", 0, 0, 0], ["Sn", "1c", 0.5, 0.5, 0]], "relaxed_in": "r²SCAN", "starting_structure": "a calculated one from the Alexandria database"}, "ground_state": {"method": "r²SCAN", "program": "dft", "energy_above_hull_meV_per_atom": 159}, "notes_on_the_results": {"notes": ["By their coarse meshes of k-points, the list's energies can be several meV off.", "Another structure of this formula, one built by analogy with a form of Rh₂ZnSn, in space group Fm-3m, lies 42 meV per atom below the crystal.", "Spins are opposed in all of the Co–Co pairs at 2.92 Å and in none at 3.16 Å. The spins form alternating (100) layers, 2.1 Å apart.", "This is the lowest state found from ten collinear starts. The list's distances and energies, per Co, are from rougher runs with fewer k-points, on the structure relaxed from parallel spins. With the two compared states relaxed and with the full k-points, this state lies 45 meV per Co below parallel spins. The list leaves out further states, from −9.0 up."]}}